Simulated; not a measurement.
{"formula": "BaIrB", "space_group": "P4/nmm", "property": "plasma frequency and Fermi velocity", "method": {"name": "r²SCAN+rVV10", "program": "The DFT code and BoltzTraP2 26.3.1", "known_error": "In our tests on 28 metals, its plasma frequencies missed the measured ones by 13% in the median and were mostly too high, most of all in the magnets Fe and FeSn, at 1.7 and 2.6 times the measured."}, "notes": ["BoltzTraP2 interpolated the bands from 2142 irreducible k-points. The sums over the Fermi surface are at 300 K, without spin–orbit coupling. The plasma frequency is Drude's, unscreened. All electrons are taken to have one mean free path λ, which isn't calculated. Correlations that make electrons heavier are left out.", "These are the figures of the magnetic order that is given, and can change much with that order."], "caution": "Some of these results are doubtful; see the notes after them.", "structure": {"origin_choice": 2, "cell": {"a": 3.929, "c": 9.631}, "sites": [["Ba", "2c", 0.25, 0.25, 0.286], ["Ir", "2a", 0.75, 0.25, 0], ["B", "2c", 0.25, 0.25, 0.9152]], "relaxed_in": "r²SCAN+rVV10", "starting_structure": "a calculated one from the Alexandria database"}, "values": {"plasma_frequency_eV": 1.24, "rms_fermi_velocity_1e5_m_per_s": 2.57, "resistivity_times_mean_free_path_1e-16_ohm_m2": 85.1, "lowest_plasma_frequency_eV": 1.09, "highest_plasma_frequency_eV": 1.31, "resistivity_times_mean_free_path_along_best_axis_1e-16_ohm_m2": 78.6, "resistivity_times_mean_free_path_along_worst_axis_1e-16_ohm_m2": 102}, "ground_state": {"method": "r²SCAN+rVV10", "program": "dft", "energy_above_hull_meV_per_atom": 23, "magnetic_order": "antiferromagnetic"}, "notes_on_the_results": {"notes": ["The plasma frequency is 1.31 eV in the ab plane and 1.09 along c, with a root mean square of 1.24. On their own k-mesh, these sums have 0.22 states per eV and atom at the Fermi level.", "The resistivity times λ is 78.6 × 10⁻¹⁶ Ω m² in the ab plane and 102 along c, with a harmonic mean of 85.1.", "In this method it has few carriers, whose number rests on a slight overlap of the bands, so these figures are only rough.", "The remaining notes are on the crystal's structure and ground state.", "The crystal lies 23 meV per atom above another structure of this formula, one built by analogy with a form of CaIrB, in space group Cmce.", "Only some starts reach its moments, and DFT often gives such a metal moments that the real one lacks, so this one's may not be real.", "Spin–orbit coupling takes the ground state's density of states at the Fermi level from 0.24 to 0.45 per eV per atom."]}, "run_times": {"this_property": ["r²SCAN+rVV10 single point with band energies, 10 runs (6 atoms, 588 k-points, spin-polarised): from 18 s (bands at 60 k-points) to 58 s (bands at 1,071 k-points) on 16 vCPUs (AMD EPYC), summing to 5.4 min.", "BoltzTraP2, band interpolation and Boltzmann transport, 5 runs (6 atoms, 8 bands): from 4 s (60 irreducible k-points) to 42 s (2,142 irreducible k-points) on 4 vCPUs (AMD EPYC), summing to 63 s.", "Together these used 91 vCPU-minutes."]}}